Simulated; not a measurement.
{"material": "amorphous SiO₂/largely crystalline HfO₂ with an oxide layer of 50% In and 50% Li, at 3.6×10¹⁴ cations/cm²", "family": "thinner and thicker dipole layers between amorphous silica and largely crystalline hafnia", "design": {"dopant": "Li", "codopant": "In", "share": 50, "cations": 4}, "added_cations_1e14_per_cm2": {"In": 1.81, "Li": 1.81}, "method": "Learned potentials made this structure. NEP89 quenched the two films, and PET-MAD relaxed them, and then, with every mass set to 25 u, melted the middle of the stack at 5000 K, held it at 3200 K for 4.5 ps, cooled it to 1400 K in 9 ps and then to 100 K, and relaxed it. r²SCAN at 500 eV (PAW, Γ point, dipole correction) then relaxed it for up to 12 steps, towards 0.12 eV/Å. Atoms tagged 0 stayed where the potentials put them, and those tagged 2 moved as one body. The undoped stacks' and crystalline oxides' values were calculated beforehand in the DFT code, with the same PAW files. A threshold shift is the vacuum step of a blank, which is the same stack with a layer of HfO₂, less this stack's. The blank's layer has as many cations as this one. What HSE06 adds to the blank is taken from a blank with eight. No cell was tested for whether bonds still join the silica to the hafnia.", "check_against_measurements": "At this dose the method failed its check. With La, Al and Y, mean shifts from the blank were 0.165 V off, where predicting no shift gives 0.166, though the three came out in the measured order. From the stack with no layer, which wasn't the check's zero, they were 0.05 V off. The measured values were interpolated or scaled from other doses, and the other elements and quantities are unchecked at this one. No measured shift was compared for In. No measured shift was compared for Li.", "limits": "There is no silicon channel, gate metal or fixed charge, and the layer was put at the interface by hand. The potentials have no explicit long-range electrostatics. PET-MAD's energies favour large dipoles more than r²SCAN's do, so it probably exaggerates differences between layers. The slab's free faces can set its gap. The melt's height is fixed by an assumed volume for each oxide, which the added thickness mostly repeats.", "note": "This is one small glass. Its step scatters from glass to glass by 0.6 to 1.2 V, depending on the layer, so only the mean of many is a prediction. A state's shares are as the DFT code divides it among the atoms, and another division would give other shares.", "zero_of_the_shifts": "The blank only adds HfO₂ to HfO₂, which should shift nothing, yet its vacuum step lies 0.21 ± 0.05 V from that of the stack with no layer, for an unknown cause. So the zero of these shifts is unsure by about that much, and those from the blank were mostly more negative than the measured ones.", "threshold_shift_of_all_cells_V": {"mean": -0.477, "standard_error": 0.083, "cells": 128, "mean_from_the_stack_with_no_layer": -0.264}, "r2SCAN": {"vacuum_step_hafnia_less_silica_eV": -2.287, "slab_gap_eV": 2.926, "highest_filled_state_shares": {"Si": 0.05, "O": 0.93, "Hf": 0.0, "In": 0.0, "Li": 0.02}, "lowest_empty_state_shares": {"Si": 0.0, "O": 0.4, "Hf": 0.6, "In": 0.0, "Li": 0.0}, "threshold_shift_V": 1.22, "largest_force_left_eV_per_angstrom": 0.292, "dopants": {"In": {"effective_coordination_number": 4.65, "oxygen_bond_angstrom": 2.121, "share_of_its_oxygens_on_Si": 0.91, "share_of_its_oxygens_on_Hf": 0.36}, "Li": {"effective_coordination_number": 2.34, "oxygen_bond_angstrom": 1.826, "share_of_its_oxygens_on_Si": 1.0, "share_of_its_oxygens_on_Hf": 0.0}}, "Si_O_Si_bridges": 37, "oxygens_on_one_Si": 22, "O_O_bonds": 0}, "structure_from_the_learned_potentials": {"cell_angstrom": [10.5, 10.5, 27.0], "elements": "Si Si Si O O Si O Si O O O O O Si O Si O Si O O O Si O O Si O O O O O Si Si Si O Si Si O Si O O O O Si O Si O O O O O Si Si O O O Si Si O O O Si O O Si O O O O O O O O Hf O O O Hf O O O O O O O O O O O Hf Hf O O O O Hf O Hf Hf Hf Hf Hf O O O O Hf O Hf O Hf Hf O O O O Hf O O Hf O Hf Hf Hf O O Hf Hf O Hf Hf O O O O Hf O O O O O O O O O O In Li O O Li In O", "tags": "10000010011110101010001000001111110011000001101000111111111011110110100012221221221222211111122111212121121212221121112221122111221221211122122111111111", "positions_angstrom": [[3.011, 5.182, 11.221], [4.351, 6.326, 8.656], [2.448, 8.462, 7.807], [2.838, 4.144, 5.967], [7.627, 9.33, 5.109], [5.653, 1.527, 7.556], [5.019, 0.831, 8.912], [7.677, 0.293, 5.803], [6.146, 0.677, 6.237], [0.854, 2.833, 13.52], [3.861, 4.061, 11.855], [3.94, 6.25, 10.234], [2.343, 8.186, 17.135], [7.079, 5.138, 5.909], [7.38, 0.474, 11.699], [1.261, 4.443, 6.217], [1.116, 2.309, 9.475], [0.442, 7.311, 6.158], [0.843, 0.522, 12.293], [1.574, 8.473, 6.423], [0.241, 3.421, 5.415], [9.214, 2.897, 5.732], [4.797, 8.866, 14.752], [8.537, 1.519, 5.073], [8.112, 7.9, 5.739], [5.745, 7.101, 8.497], [7.882, 7.853, 7.36], [10.353, 6.924, 7.608], [9.758, 4.298, 9.826], [9.153, 1.34, 13.558], [0.012, 7.78, 9.113], [7.588, 1.085, 13.094], [9.19, 5.631, 10.516], [10.37, 6.782, 10.421], [7.291, 6.694, 8.349], [4.309, 4.074, 6.645], [6.749, 2.511, 13.473], [6.315, 9.391, 14.933], [3.362, 9.729, 8.155], [4.557, 2.524, 6.958], [8.149, 4.062, 5.348], [8.451, 0.153, 7.221], [8.473, 1.536, 8.09], [9.771, 9.178, 9.49], [3.989, 10.248, 9.562], [7.405, 5.312, 7.501], [1.555, 8.274, 9.134], [3.285, 7.091, 7.721], [7.002, 2.208, 8.159], [9.685, 7.836, 5.305], [4.221, 1.397, 16.934], [6.416, 2.985, 14.963], [8.004, 6.463, 9.74], [1.769, 4.739, 10.296], [2.382, 5.034, 17.565], [0.258, 1.322, 13.661], [2.472, 0.019, 12.179], [8.977, 1.206, 9.553], [3.533, 0.867, 12.921], [4.376, 4.826, 8.08], [1.208, 4.079, 14.485], [6.891, 0.197, 14.278], [2.34, 8.908, 12.56], [0.784, 3.856, 9.349], [0.984, 4.418, 7.836], [2.612, 0.162, 10.48], [2.547, 6.409, 12.278], [9.368, 2.627, 7.33], [2.747, 4.3, 14.848], [7.318, 6.586, 5.175], [1.026, 5.926, 5.579], [5.529, 4.662, 5.72], [0.835, 10.009, 16.681], [3.908, 6.395, 20.105], [6.395, 1.149, 21.864], [3.908, 9.895, 20.106], [6.753, 2.755, 17.851], [6.437, 6.396, 19.907], [1.19, 6.391, 19.928], [8.182, 5.802, 15.153], [6.394, 4.647, 21.861], [3.595, 1.142, 21.925], [7.901, 1.192, 18.125], [8.835, 8.143, 21.927], [1.149, 4.642, 21.884], [6.395, 8.152, 21.857], [9.164, 2.888, 20.113], [5.501, 1.99, 16.011], [7.701, 9.738, 17.949], [4.241, 8.592, 16.682], [3.4, 0.042, 16.684], [5.225, 4.474, 18.119], [0.63, 5.498, 13.976], [6.437, 9.902, 19.903], [2.446, 6.392, 21.508], [6.234, 9.742, 16.576], [1.171, 6.688, 17.853], [9.136, 4.614, 16.474], [10.282, 1.14, 20.407], [7.641, 6.526, 13.295], [7.688, 9.894, 21.492], [0.024, 8.259, 18.336], [1.191, 9.894, 19.927], [3.2, 2.657, 16.994], [7.722, 4.678, 17.9], [2.446, 2.891, 21.507], [5.966, 7.057, 12.561], [10.279, 4.64, 20.41], [5.292, 8.088, 18.341], [7.687, 6.393, 21.494], [2.446, 9.893, 21.508], [9.164, 9.891, 20.111], [10.252, 6.312, 16.504], [5.121, 1.367, 18.289], [6.439, 2.892, 19.905], [3.994, 4.669, 16.332], [0.647, 1.191, 17.834], [10.399, 4.492, 18.29], [7.687, 2.89, 21.494], [3.595, 8.142, 21.924], [5.026, 4.645, 20.388], [0.945, 7.369, 13.338], [6.38, 6.343, 17.815], [1.192, 2.887, 19.925], [3.91, 2.894, 20.109], [9.201, 7.818, 15.616], [1.318, 3.104, 17.771], [4.789, 6.55, 16.448], [5.025, 8.146, 20.386], [5.027, 1.145, 20.387], [0.788, 0.596, 15.02], [1.15, 8.144, 21.885], [8.833, 4.64, 21.925], [9.437, 7.598, 13.408], [10.28, 8.143, 20.41], [7.851, 7.649, 17.394], [0.677, 8.356, 15.106], [9.272, 9.696, 16.564], [1.151, 1.144, 21.884], [8.837, 1.139, 21.926], [5.59, 4.338, 15.071], [9.165, 6.392, 20.115], [3.594, 4.644, 21.922], [7.366, 8.191, 14.704], [0.395, 3.603, 15.912], [4.205, 7.814, 11.919], [4.306, 2.466, 12.445], [7.754, 3.043, 15.932], [8.584, 5.392, 11.975], [7.991, 10.2, 10.238], [0.351, 0.506, 9.972], [4.72, 9.181, 10.485]]}, "structure_after_r2SCAN": {"cell_angstrom": [10.5, 10.5, 27.0], "elements": "Si Si Si O O Si O Si O O O O O Si O Si O Si O O O Si O O Si O O O O O Si Si Si O Si Si O Si O O O O Si O Si O O O O O Si Si O O O Si Si O O O Si O O Si O O O O O O O O Hf O O O Hf O O O O O O O O O O O Hf Hf O O O O Hf O Hf Hf Hf Hf Hf O O O O Hf O Hf O Hf Hf O O O O Hf O O Hf O Hf Hf Hf O O Hf Hf O Hf Hf O O O O Hf O O O O O O O O O O In Li O O Li In O", "tags": "10000010011110101010001000001111110011000001101000111111111011110110100012221221221222211111122111212121121212221121112221122111221221211122122111111111", "positions_angstrom": [[3.106, 5.138, 11.146], [4.351, 6.326, 8.656], [2.448, 8.462, 7.807], [2.838, 4.144, 5.967], [7.627, 9.33, 5.109], [5.653, 1.527, 7.556], [5.05, 0.83, 8.902], [7.677, 0.293, 5.803], [6.146, 0.677, 6.237], [0.942, 2.724, 12.978], [3.998, 3.976, 11.632], [3.938, 6.277, 10.208], [2.521, 8.096, 16.474], [7.079, 5.138, 5.909], [7.419, -0.013, 11.466], [1.261, 4.443, 6.217], [1.127, 2.301, 9.427], [0.442, 7.311, 6.158], [0.828, 0.342, 12.007], [1.574, 8.473, 6.423], [0.241, 3.421, 5.415], [9.214, 2.897, 5.732], [4.91, 8.892, 14.079], [8.537, 1.519, 5.073], [8.112, 7.9, 5.739], [5.745, 7.101, 8.497], [7.882, 7.853, 7.36], [10.353, 6.924, 7.608], [9.797, 4.31, 9.822], [9.212, 1.328, 13.08], [0.024, 7.728, 9.121], [7.685, 0.951, 12.639], [9.17, 5.593, 10.541], [10.397, 6.78, 10.551], [7.291, 6.694, 8.349], [4.309, 4.074, 6.645], [6.855, 2.411, 12.794], [6.411, 9.419, 14.408], [3.362, 9.729, 8.155], [4.557, 2.524, 6.958], [8.149, 4.062, 5.348], [8.451, 0.153, 7.221], [8.473, 1.536, 8.09], [9.793, 9.13, 9.441], [4.043, 10.234, 9.524], [7.405, 5.312, 7.501], [1.566, 8.232, 9.145], [3.285, 7.091, 7.721], [7.002, 2.208, 8.159], [9.685, 7.836, 5.305], [4.407, 1.374, 16.3], [6.619, 3.061, 14.225], [8.111, 6.51, 9.692], [1.794, 4.732, 10.294], [2.673, 5.041, 16.834], [0.292, 1.267, 13.276], [2.474, -0.072, 12.01], [8.982, 1.174, 9.546], [3.456, 0.79, 12.845], [4.376, 4.826, 8.08], [1.328, 3.948, 13.948], [7.053, 0.305, 14.018], [2.322, 8.813, 12.296], [0.813, 3.852, 9.341], [0.984, 4.418, 7.836], [2.673, 0.203, 10.366], [2.661, 6.31, 12.271], [9.368, 2.627, 7.33], [2.887, 4.121, 14.281], [7.318, 6.586, 5.175], [1.026, 5.926, 5.579], [5.529, 4.662, 5.72], [0.94, 9.871, 16.211], [4.157, 6.354, 19.455], [6.644, 1.108, 21.214], [4.157, 9.854, 19.457], [6.963, 2.763, 17.204], [6.687, 6.355, 19.257], [1.44, 6.35, 19.278], [7.968, 5.937, 15.308], [6.644, 4.606, 21.212], [3.845, 1.101, 21.275], [8.15, 1.264, 17.503], [9.084, 8.102, 21.278], [1.399, 4.601, 21.234], [6.644, 8.111, 21.207], [9.414, 2.848, 19.463], [5.522, 2.313, 15.341], [7.795, 9.817, 17.368], [4.393, 8.491, 16.049], [3.62, 0.001, 16.08], [5.483, 4.456, 17.4], [0.626, 5.32, 13.506], [6.686, 9.861, 19.253], [2.696, 6.352, 20.858], [6.261, 9.722, 16.052], [1.385, 6.572, 17.201], [9.346, 4.559, 16.016], [10.532, 1.099, 19.758], [7.365, 6.226, 13.236], [7.937, 9.853, 20.842], [0.286, 8.234, 17.643], [1.441, 9.853, 19.277], [3.362, 2.592, 16.497], [8.018, 4.537, 17.496], [2.696, 2.85, 20.857], [5.954, 6.905, 12.267], [10.529, 4.599, 19.76], [5.412, 7.94, 17.685], [7.937, 6.352, 20.844], [2.696, 9.852, 20.858], [9.413, 9.85, 19.461], [10.406, 6.238, 15.907], [5.381, 1.33, 17.602], [6.689, 2.851, 19.255], [4.234, 4.588, 15.642], [0.765, 1.132, 17.382], [10.702, 4.497, 17.678], [7.937, 2.849, 20.844], [3.844, 8.102, 21.274], [5.275, 4.604, 19.738], [0.849, 7.23, 12.866], [6.687, 6.297, 17.082], [1.441, 2.846, 19.276], [4.16, 2.853, 19.459], [9.26, 7.809, 15.236], [1.51, 2.964, 17.158], [5.034, 6.481, 15.698], [5.274, 8.105, 19.736], [5.276, 1.104, 19.738], [0.842, 0.613, 14.644], [1.4, 8.103, 21.235], [9.083, 4.599, 21.276], [9.353, 7.248, 13.235], [10.53, 8.102, 19.76], [8.066, 7.787, 17.122], [0.688, 8.351, 14.606], [9.382, 9.736, 16.058], [1.4, 1.103, 21.235], [9.086, 1.098, 21.276], [5.976, 4.528, 14.128], [9.414, 6.351, 19.466], [3.843, 4.603, 21.273], [7.395, 8.166, 14.312], [0.545, 3.464, 15.38], [4.23, 7.851, 11.91], [4.214, 2.302, 12.089], [7.908, 3.123, 15.255], [8.43, 5.206, 11.902], [8.108, 9.937, 9.941], [0.378, 0.479, 9.843], [4.754, 9.172, 10.448]]}, "run_times": ["melt and quench of 2 cells with the learned potential PET-MAD, 64 runs (152 atoms): 3,425 to 6,943 s each on 4 vCPUs (AMD EPYC, Intel Xeon).", "r²SCAN relaxation, 128 runs (152 atoms): 103 to 882 s each on 16 vCPUs (AMD EPYC, Intel Xeon).", "HSE06 single point, 4 runs (152 atoms): 341 to 690 s each on 16 vCPUs (AMD EPYC, Intel Xeon)."]}